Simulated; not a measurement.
{"material": "amorphous Ba₀.₇Sc₀.₃O₁.₁₅ on GaAs", "family": "amorphous insulators on silicon, germanium and other cubic channels", "design": {"channel": "GaAs", "host": "Ba", "guest": "Sc", "share": 0.3, "nitrogen": 0}, "what": "one periodic stack of amorphous Ba₀.₇Sc₀.₃O₁.₁₅ and GaAs(001), with two interfaces", "formula": "Ba38Ga48Sc16As40O74", "method": "A stack is periodic, with two abrupt interfaces on GaAs(001), and has no native oxide, interlayer, hydrogen or fixed charge. Both of the channel's faces end in Ga. The insulator has just enough extra anions to take the electrons of the faces' cut bonds. The insulator was melted and quenched between the faces by the learned potential PET-MAD, with every mass set to 25 u, under restraints that keep the channel whole, its back bonds free of anions, the anions apart and the film unpolarised. Then r²SCAN relaxed it for up to about eight steps at one k-point, with the channel's inner planes held, and lined up the two sides by the potentials at their atoms. The insulator's edges are medians over 6 cells of the glass alone, which PET-MAD quenched and r²SCAN relaxed. They are from PBE0 with 1/ε∞ of exact exchange, in one snapshot of PET-MAD's zero-point and 300 K vibrations. The channel's edges are HSE06's at r²SCAN's lattice, with the valence edge raised as spin–orbit coupling raises r²SCAN's. The code is our DFT code, but for the channel's lattice and spin–orbit shift and the glass's ε∞, which are VASP's.", "check_against_measurements": {"summary": "This method failed its check, against internal photoemission from one group on 12 channels and photoemission from seven groups on silicon. Between channels, a change in the insulator's conduction edge over the channel's valence edge was 0.68 eV off (root mean square), where 0.5 was allowed and predicting no change gives 0.70. A change of insulator was 0.69 eV off for electrons, against 0.64, and 0.87 for holes, against 0.92. Without silica, both were about twice as far off as predicting no change. Against internal photoemission, the conduction edges of insulators other than silica lay 0.5 eV too low on silicon, on average, and 0.5 eV too high on germanium. Barriers for holes were 0.7 eV too high on average, and Al₂O₃'s and HfO₂'s on silicon 0.9 to 2.3 eV too high. Nine of the alloy channels weren't compared, SiGe among them. The channel's gap, which the barrier for electrons subtracts, is unchecked, as are the density, the permittivity and the bonds.", "properties": {}}, "caveats": ["The potential feels no long-range field, and it sets where the ions near the interface end up, and so the interface's dipole. Melting eight pairs again in r²SCAN moved their mean barriers by up to 0.7 eV, and the standard errors leave that out.", "A stack has a gap if r²SCAN gives it over 0.3 eV at its one k-point. The others are averaged in, and the mean is unsound if they are the majority.", "By our own rule, a cell is partly crystallised if its cations' strongest Bragg peak is over half a perfect crystal's. Glassy ones have 0.15 to 0.4 of it, and some lie between.", "The hybrid's gaps of these glasses can miss those of real films by about 2 eV either way. Silica's is 9.9 eV against a measured 8.9 (Afanas'ev and Stesmans, 2000)."], "this_stack": {"electron_barrier_ev": 1.036, "hole_barrier_ev": 2.192, "r2scan_gap_at_one_k_point_ev": 1.75}, "mean_of_all_stacks": {"electron_barrier_ev": 1.27, "hole_barrier_ev": 1.96, "percent_with_a_gap": 90.0}, "partly_crystallised": false, "strongest_bragg_peak_of_the_cations": 0.28, "mean_atom_of_the_channel_faces": {"bonds_to_insulator_anions": 1.938, "bonds_to_insulator_cations": 0.062, "bonds_along_the_face": 0.0, "share_with_under_four_bonds": 0.062}, "largest_force_left_ev_angstrom": 0.069, "quench_ps": 13.8, "structure_from_learned_potential": {"lattice_angstrom": [[11.336, 0.0, 0.0], [0.0, 11.336, 0.0], [0.0, 0.0, 37.695]], "sites_fractional": [["Ga", 0.9779, 0.9713, 0.3773], ["Ga", 0.2595, 0.2642, 0.3708], ["Ga", 0.0377, 0.512, 0.3771], ["Ga", 0.231, 0.7307, 0.3822], ["Ga", 0.4998, 0.0364, 0.3736], ["Ga", 0.7381, 0.2113, 0.3806], ["Ga", 0.4818, 0.4657, 0.3831], ["Ga", 0.7563, 0.7704, 0.3772], ["As", 0.1267, 0.3793, 0.3345], ["As", 0.3703, 0.1316, 0.3331], ["As", 0.1252, 0.8675, 0.3407], ["As", 0.3801, 0.6225, 0.3447], ["As", 0.6307, 0.3684, 0.3427], ["As", 0.8778, 0.1189, 0.3398], ["As", 0.6149, 0.8793, 0.341], ["As", 0.8763, 0.6234, 0.3427], ["Ga", 0.9982, 0.2492, 0.3005], ["Ga", 0.2449, 0.9949, 0.3005], ["Ga", 0.9982, 0.7482, 0.3017], ["Ga", 0.2581, 0.5067, 0.3013], ["Ga", 0.5063, 0.2562, 0.3002], ["Ga", 0.7471, 0.9981, 0.3015], ["Ga", 0.497, 0.7463, 0.303], ["Ga", 0.7495, 0.4979, 0.3031], ["As", 0.125, 0.125, 0.2631], ["As", 0.375, 0.375, 0.2631], ["As", 0.125, 0.625, 0.2631], ["As", 0.375, 0.875, 0.2631], ["As", 0.625, 0.125, 0.2631], ["As", 0.875, 0.375, 0.2631], ["As", 0.625, 0.625, 0.2631], ["As", 0.875, 0.875, 0.2631], ["Ga", 0.0, 0.0, 0.2256], ["Ga", 0.25, 0.25, 0.2256], ["Ga", 0.0, 0.5, 0.2256], ["Ga", 0.25, 0.75, 0.2256], ["Ga", 0.5, 0.0, 0.2256], ["Ga", 0.75, 0.25, 0.2256], ["Ga", 0.5, 0.5, 0.2256], ["Ga", 0.75, 0.75, 0.2256], ["As", 0.125, 0.375, 0.188], ["As", 0.375, 0.125, 0.188], ["As", 0.125, 0.875, 0.188], ["As", 0.375, 0.625, 0.188], ["As", 0.625, 0.375, 0.188], ["As", 0.875, 0.125, 0.188], ["As", 0.625, 0.875, 0.188], ["As", 0.875, 0.625, 0.188], ["Ga", 0.0, 0.25, 0.1504], ["Ga", 0.25, 0.0, 0.1504], ["Ga", 0.0, 0.75, 0.1504], ["Ga", 0.25, 0.5, 0.1504], ["Ga", 0.5, 0.25, 0.1504], ["Ga", 0.75, 0.0, 0.1504], ["Ga", 0.5, 0.75, 0.1504], ["Ga", 0.75, 0.5, 0.1504], ["As", 0.125, 0.125, 0.1128], ["As", 0.375, 0.375, 0.1128], ["As", 0.125, 0.625, 0.1128], ["As", 0.375, 0.875, 0.1128], ["As", 0.625, 0.125, 0.1128], ["As", 0.875, 0.375, 0.1128], ["As", 0.625, 0.625, 0.1128], ["As", 0.875, 0.875, 0.1128], ["Ga", 0.0033, 0.9959, 0.0754], ["Ga", 0.2477, 0.2543, 0.0746], ["Ga", 0.9969, 0.5045, 0.0731], ["Ga", 0.2469, 0.752, 0.074], ["Ga", 0.4967, 0.0008, 0.0751], ["Ga", 0.7492, 0.2546, 0.0755], ["Ga", 0.5035, 0.4957, 0.0747], ["Ga", 0.7495, 0.7498, 0.0754], ["As", 0.1144, 0.3686, 0.0327], ["As", 0.3793, 0.1338, 0.0376], ["As", 0.1203, 0.8752, 0.0335], ["As", 0.3826, 0.6279, 0.0371], ["As", 0.6313, 0.3751, 0.0351], ["As", 0.878, 0.1265, 0.0405], ["As", 0.6205, 0.8716, 0.0378], ["As", 0.8725, 0.6362, 0.035], ["Ga", 0.0057, 0.2077, 0.9947], ["Ga", 0.2367, 0.0283, 0.0025], ["Ga", 0.9561, 0.7886, 0.9933], ["Ga", 0.2528, 0.5007, 0.0043], ["Ga", 0.5286, 0.2262, 0.9985], ["Ga", 0.7433, 0.0088, 0.0056], ["Ga", 0.5283, 0.7312, 0.9969], ["Ga", 0.7419, 0.5177, 0.9973], ["Ba", 0.3144, 0.1044, 0.5223], ["O", 0.3129, 0.6681, 0.7371], ["Ba", 0.785, 0.824, 0.7649], ["O", 0.9603, 0.136, 0.6468], ["Sc", 0.2694, 0.4381, 0.5387], ["O", 0.0015, 0.2384, 0.4706], ["Ba", 0.6258, 0.2531, 0.7652], ["Ba", 0.9999, 0.0186, 0.4963], ["O", 0.2699, 0.7009, 0.8801], ["O", 0.637, 0.1096, 0.9815], ["O", 0.1254, 0.1152, 0.9773], ["O", 0.1146, 0.8217, 0.626], ["O", 0.3096, 0.9561, 0.8897], ["O", 0.1338, 0.8834, 0.5404], ["O", 0.6318, 0.667, 0.5887], ["Ba", 0.8854, 0.4965, 0.8209], ["O", 0.6293, 0.5299, 0.8705], ["O", 0.2632, 0.8247, 0.4205], ["Ba", 0.4907, 0.0084, 0.6065], ["O", 0.9446, 0.5699, 0.8827], ["O", 0.9992, 0.712, 0.9531], ["Ba", 0.206, 0.4368, 0.7211], ["O", 0.8914, 0.6009, 0.5808], ["O", 0.7651, 0.056, 0.9092], ["O", 0.4035, 0.5309, 0.5588], ["O", 0.6302, 0.6197, 0.9783], ["O", 0.3681, 0.8059, 0.596], ["Ba", 0.7649, 0.4957, 0.4236], ["Ba", 0.1002, 0.5833, 0.6042], ["Ba", 0.8128, 0.1909, 0.5884], ["O", 0.5107, 0.2035, 0.8797], ["Ba", 0.9506, 0.912, 0.6622], ["O", 0.7901, 0.4313, 0.4894], ["O", 0.4999, 0.0132, 0.4991], ["Sc", 0.355, 0.832, 0.8503], ["Ba", 0.6493, 0.0226, 0.6951], ["O", 0.6155, 0.1217, 0.3959], ["O", 0.219, 0.0019, 0.472], ["Ba", 0.9489, 0.552, 0.5157], ["O", 0.5479, 0.4654, 0.427], ["O", 0.9877, 0.395, 0.7336], ["Sc", 0.3903, 0.2778, 0.9101], ["O", 0.0663, 0.6255, 0.81], ["Ba", 0.9148, 0.5596, 0.6978], ["Ba", 0.0515, 0.7644, 0.8646], ["O", 0.0455, 0.9695, 0.9106], ["O", 0.0005, 0.409, 0.4129], ["O", 0.8536, 0.9175, 0.9771], ["O", 0.7832, 0.0973, 0.739], ["O", 0.1422, 0.6087, 0.4012], ["O", 0.8089, 0.4656, 0.9565], ["O", 0.7102, 0.6228, 0.7921], ["O", 0.1899, 0.2011, 0.4109], ["O", 0.173, 0.5407, 0.5068], ["Ba", 0.7791, 0.8312, 0.5745], ["O", 0.4655, 0.7758, 0.9544], ["O", 0.1692, 0.3843, 0.5787], ["O", 0.4695, 0.3606, 0.7139], ["O", 0.9392, 0.7771, 0.7216], ["Ba", 0.5115, 0.9791, 0.931], ["O", 0.4903, 0.1606, 0.659], ["O", 0.7212, 0.7934, 0.858], ["Ba", 0.5365, 0.3904, 0.6471], ["Sc", 0.8287, 0.8251, 0.4496], ["Ba", 0.5069, 0.8699, 0.4505], ["Ba", 0.9764, 0.1899, 0.7155], ["Sc", 0.7459, 0.5341, 0.601], ["O", 0.4808, 0.9595, 0.8315], ["O", 0.6075, 0.815, 0.7272], ["Ba", 0.3245, 0.1097, 0.8375], ["Sc", 0.6656, 0.0596, 0.5127], ["Sc", 0.6248, 0.6696, 0.8362], ["O", 0.6849, 0.3799, 0.5854], ["O", 0.3587, 0.365, 0.3947], ["O", 0.7485, 0.9319, 0.4827], ["O", 0.6918, 0.2804, 0.8291], ["O", 0.9216, 0.2069, 0.9528], ["O", 0.471, 0.0955, 0.7398], ["O", 0.4843, 0.2929, 0.9559], ["O", 0.1222, 0.5552, 0.67], ["O", 0.4711, 0.4043, 0.8045], ["O", 0.2279, 0.2289, 0.695], ["Ba", 0.6817, 0.0447, 0.8481], ["O", 0.9477, 0.7471, 0.478], ["Ba", 0.129, 0.7591, 0.7647], ["Sc", 0.4002, 0.2014, 0.7032], ["O", 0.8688, 0.8713, 0.3973], ["Ba", 0.483, 0.2305, 0.4443], ["Ba", 0.7845, 0.677, 0.917], ["O", 0.6442, 0.2232, 0.4911], ["Ba", 0.288, 0.5378, 0.834], ["O", 0.2745, 0.0535, 0.5912], ["Ba", 0.5068, 0.564, 0.7559], ["Ba", 0.2735, 0.7171, 0.6706], ["Ba", 0.4691, 0.5635, 0.9266], ["Ba", 0.7158, 0.2736, 0.9287], ["O", 0.4541, 0.7011, 0.8216], ["Sc", 0.2098, 0.8906, 0.5868], ["O", 0.7351, 0.5252, 0.6534], ["O", 0.3499, 0.3266, 0.5051], ["Ba", 0.0255, 0.4725, 0.9356], ["O", 0.24, 0.1991, 0.8983], ["Sc", 0.0024, 0.2255, 0.4207], ["Sc", 0.5567, 0.3726, 0.8488], ["O", 0.4402, 0.5998, 0.6417], ["Sc", 0.4548, 0.6529, 0.592], ["Sc", 0.9077, 0.0332, 0.9358], ["Sc", 0.2241, 0.0108, 0.4224], ["Ba", 0.5794, 0.4164, 0.5221], ["Ba", 0.1744, 0.7625, 0.4833], ["O", 0.406, 0.0255, 0.4137], ["Sc", 0.198, 0.0505, 0.9217], ["Ba", 0.6287, 0.7175, 0.6662], ["O", 0.7398, 0.8843, 0.6383], ["O", 0.8133, 0.2475, 0.4232], ["Ba", 0.164, 0.2136, 0.6269], ["O", 0.0319, 0.0335, 0.4194], ["O", 0.2504, 0.5307, 0.9581], ["O", 0.7073, 0.7272, 0.4234], ["O", 0.2389, 0.8804, 0.8147], ["O", 0.6653, 0.0309, 0.5656], ["Ba", 0.2317, 0.7677, 0.9447], ["Sc", 0.8183, 0.2619, 0.4814], ["Ba", 0.2081, 0.4246, 0.4473], ["O", 0.3072, 0.9846, 0.9609], ["O", 0.8423, 0.1496, 0.5232], ["O", 0.3976, 0.4186, 0.8814], ["Ba", 0.4343, 0.8854, 0.767]]}, "structure_after_r2scan": {"lattice_angstrom": [[11.336, 0.0, 0.0], [0.0, 11.336, 0.0], [0.0, 0.0, 37.695]], "sites_fractional": [["Ga", 0.9776, 0.9714, 0.3762], ["Ga", 0.258, 0.2627, 0.3701], ["Ga", 0.0358, 0.5091, 0.3762], ["Ga", 0.2275, 0.729, 0.3818], ["Ga", 0.4981, 0.0348, 0.3725], ["Ga", 0.7359, 0.2098, 0.3802], ["Ga", 0.4786, 0.4635, 0.3831], ["Ga", 0.756, 0.7672, 0.3761], ["As", 0.1269, 0.379, 0.3336], ["As", 0.3695, 0.1312, 0.3322], ["As", 0.1244, 0.8667, 0.34], ["As", 0.3791, 0.6218, 0.3447], ["As", 0.629, 0.3677, 0.3426], ["As", 0.8772, 0.1197, 0.3392], ["As", 0.614, 0.8776, 0.3405], ["As", 0.8755, 0.6213, 0.342], ["Ga", 0.9978, 0.2489, 0.3004], ["Ga", 0.2443, 0.9938, 0.3003], ["Ga", 0.997, 0.7471, 0.3016], ["Ga", 0.2584, 0.5069, 0.3012], ["Ga", 0.5059, 0.2558, 0.3001], ["Ga", 0.7466, 0.9972, 0.3016], ["Ga", 0.4959, 0.7453, 0.3029], ["Ga", 0.7486, 0.4968, 0.303], ["As", 0.125, 0.125, 0.2631], ["As", 0.375, 0.375, 0.2631], ["As", 0.125, 0.625, 0.2631], ["As", 0.375, 0.875, 0.2631], ["As", 0.625, 0.125, 0.2631], ["As", 0.875, 0.375, 0.2631], ["As", 0.625, 0.625, 0.2631], ["As", 0.875, 0.875, 0.2631], ["Ga", 0.0, 0.0, 0.2256], ["Ga", 0.25, 0.25, 0.2256], ["Ga", 0.0, 0.5, 0.2256], ["Ga", 0.25, 0.75, 0.2256], ["Ga", 0.5, 0.0, 0.2256], ["Ga", 0.75, 0.25, 0.2256], ["Ga", 0.5, 0.5, 0.2256], ["Ga", 0.75, 0.75, 0.2256], ["As", 0.125, 0.375, 0.188], ["As", 0.375, 0.125, 0.188], ["As", 0.125, 0.875, 0.188], ["As", 0.375, 0.625, 0.188], ["As", 0.625, 0.375, 0.188], ["As", 0.875, 0.125, 0.188], ["As", 0.625, 0.875, 0.188], ["As", 0.875, 0.625, 0.188], ["Ga", 0.0, 0.25, 0.1504], ["Ga", 0.25, 0.0, 0.1504], ["Ga", 0.0, 0.75, 0.1504], ["Ga", 0.25, 0.5, 0.1504], ["Ga", 0.5, 0.25, 0.1504], ["Ga", 0.75, 0.0, 0.1504], ["Ga", 0.5, 0.75, 0.1504], ["Ga", 0.75, 0.5, 0.1504], ["As", 0.125, 0.125, 0.1128], ["As", 0.375, 0.375, 0.1128], ["As", 0.125, 0.625, 0.1128], ["As", 0.375, 0.875, 0.1128], ["As", 0.625, 0.125, 0.1128], ["As", 0.875, 0.375, 0.1128], ["As", 0.625, 0.625, 0.1128], ["As", 0.875, 0.875, 0.1128], ["Ga", 0.0032, 0.9963, 0.0754], ["Ga", 0.2484, 0.2537, 0.0745], ["Ga", 0.9975, 0.504, 0.0731], ["Ga", 0.2469, 0.7518, 0.074], ["Ga", 0.4966, 0.0009, 0.0752], ["Ga", 0.7499, 0.2542, 0.0755], ["Ga", 0.5036, 0.4959, 0.0747], ["Ga", 0.7499, 0.7493, 0.0754], ["As", 0.1154, 0.368, 0.0326], ["As", 0.3797, 0.1332, 0.0376], ["As", 0.1205, 0.8748, 0.0338], ["As", 0.3839, 0.6292, 0.0372], ["As", 0.6319, 0.3757, 0.0355], ["As", 0.8791, 0.1276, 0.0405], ["As", 0.6213, 0.8721, 0.0381], ["As", 0.874, 0.6364, 0.0352], ["Ga", 0.0082, 0.208, 0.9946], ["Ga", 0.237, 0.0268, 0.0024], ["Ga", 0.958, 0.7892, 0.9935], ["Ga", 0.2556, 0.5001, 0.0043], ["Ga", 0.5305, 0.2259, 0.9991], ["Ga", 0.7454, 0.0086, 0.006], ["Ga", 0.5299, 0.7322, 0.9969], ["Ga", 0.7425, 0.5184, 0.9974], ["Ba", 0.3155, 0.0971, 0.5232], ["O", 0.3179, 0.6644, 0.7367], ["Ba", 0.7923, 0.8227, 0.7659], ["O", 0.9636, 0.1347, 0.6466], ["Sc", 0.2695, 0.4373, 0.5376], ["O", 0.9997, 0.2364, 0.4698], ["Ba", 0.6314, 0.2495, 0.767], ["Ba", 0.001, 0.0157, 0.4965], ["O", 0.2783, 0.6997, 0.8804], ["O", 0.6394, 0.1104, 0.9823], ["O", 0.1238, 0.111, 0.9772], ["O", 0.1152, 0.8149, 0.6256], ["O", 0.3132, 0.956, 0.8896], ["O", 0.1465, 0.8887, 0.5402], ["O", 0.6321, 0.6638, 0.5892], ["Ba", 0.8856, 0.4915, 0.8225], ["O", 0.6362, 0.5309, 0.8703], ["O", 0.2598, 0.8235, 0.4198], ["Ba", 0.4937, 0.0031, 0.6089], ["O", 0.9484, 0.5667, 0.8835], ["O", 0.0018, 0.7128, 0.9535], ["Ba", 0.2124, 0.4357, 0.7221], ["O", 0.8903, 0.6018, 0.5795], ["O", 0.7687, 0.0537, 0.9107], ["O", 0.4043, 0.5359, 0.555], ["O", 0.6323, 0.6216, 0.9786], ["O", 0.3702, 0.8013, 0.5978], ["Ba", 0.7628, 0.4918, 0.4233], ["Ba", 0.0978, 0.579, 0.6047], ["Ba", 0.8095, 0.1849, 0.5885], ["O", 0.5177, 0.2028, 0.8801], ["Ba", 0.9545, 0.9094, 0.6624], ["O", 0.7902, 0.4297, 0.4893], ["O", 0.5, 0.0108, 0.497], ["Sc", 0.3602, 0.8318, 0.8507], ["Ba", 0.656, 0.0216, 0.6963], ["O", 0.6139, 0.1192, 0.3949], ["O", 0.2182, 0.0046, 0.4715], ["Ba", 0.9467, 0.5596, 0.5139], ["O", 0.5452, 0.4649, 0.4269], ["O", 0.9957, 0.3921, 0.7342], ["Sc", 0.3958, 0.2774, 0.9102], ["O", 0.073, 0.6213, 0.8106], ["Ba", 0.921, 0.5602, 0.6996], ["Ba", 0.0561, 0.7596, 0.8646], ["O", 0.0487, 0.9695, 0.9104], ["O", 0.9963, 0.405, 0.4113], ["O", 0.857, 0.9186, 0.9778], ["O", 0.7888, 0.0928, 0.7413], ["O", 0.1397, 0.6059, 0.4001], ["O", 0.8084, 0.4673, 0.9564], ["O", 0.7136, 0.6183, 0.7912], ["O", 0.1852, 0.1971, 0.4091], ["O", 0.1695, 0.5376, 0.5057], ["Ba", 0.7776, 0.8294, 0.5751], ["O", 0.4692, 0.7774, 0.9542], ["O", 0.1761, 0.3833, 0.5789], ["O", 0.4768, 0.3568, 0.7151], ["O", 0.9484, 0.78, 0.722], ["Ba", 0.5133, 0.9826, 0.9321], ["O", 0.4953, 0.1581, 0.6603], ["O", 0.7327, 0.7929, 0.8554], ["Ba", 0.5438, 0.3859, 0.6484], ["Sc", 0.8324, 0.8298, 0.4476], ["Ba", 0.5116, 0.8684, 0.4484], ["Ba", 0.981, 0.1887, 0.7155], ["Sc", 0.7479, 0.5322, 0.6009], ["O", 0.487, 0.958, 0.8323], ["O", 0.6155, 0.8146, 0.7269], ["Ba", 0.3336, 0.1106, 0.8378], ["Sc", 0.6643, 0.057, 0.5117], ["Sc", 0.6317, 0.6689, 0.8356], ["O", 0.6845, 0.378, 0.586], ["O", 0.357, 0.3622, 0.3944], ["O", 0.7449, 0.9323, 0.4801], ["O", 0.7027, 0.2842, 0.8304], ["O", 0.9263, 0.2104, 0.9524], ["O", 0.4767, 0.092, 0.7408], ["O", 0.4868, 0.2908, 0.9562], ["O", 0.1248, 0.5512, 0.6706], ["O", 0.4774, 0.3998, 0.8053], ["O", 0.2322, 0.2242, 0.6967], ["Ba", 0.6879, 0.0442, 0.8493], ["O", 0.9524, 0.7587, 0.4774], ["Ba", 0.1358, 0.756, 0.7654], ["Sc", 0.4052, 0.1984, 0.7046], ["O", 0.8662, 0.8718, 0.3945], ["Ba", 0.481, 0.2251, 0.4443], ["Ba", 0.7891, 0.6753, 0.9169], ["O", 0.6437, 0.2213, 0.4904], ["Ba", 0.2954, 0.5373, 0.834], ["O", 0.2786, 0.0503, 0.5933], ["Ba", 0.5117, 0.5592, 0.7567], ["Ba", 0.2769, 0.7126, 0.6702], ["Ba", 0.4718, 0.5646, 0.9266], ["Ba", 0.7184, 0.2731, 0.9298], ["O", 0.461, 0.7008, 0.8215], ["Sc", 0.2141, 0.8879, 0.5877], ["O", 0.7421, 0.5269, 0.6536], ["O", 0.3493, 0.323, 0.5049], ["Ba", 0.0267, 0.469, 0.9372], ["O", 0.2459, 0.1993, 0.8984], ["Sc", 0.9978, 0.2211, 0.4198], ["Sc", 0.5634, 0.3725, 0.8498], ["O", 0.4407, 0.5904, 0.6407], ["Sc", 0.4551, 0.648, 0.5915], ["Sc", 0.9132, 0.0341, 0.9367], ["Sc", 0.2219, 0.0091, 0.4218], ["Ba", 0.5792, 0.4127, 0.5223], ["Ba", 0.1811, 0.7633, 0.4836], ["O", 0.4037, 0.0227, 0.4121], ["Sc", 0.2014, 0.0497, 0.9212], ["Ba", 0.6281, 0.7149, 0.6659], ["O", 0.7409, 0.8837, 0.6387], ["O", 0.8108, 0.2446, 0.4229], ["Ba", 0.1698, 0.2147, 0.6276], ["O", 0.028, 0.0296, 0.4192], ["O", 0.2529, 0.5293, 0.9582], ["O", 0.712, 0.7251, 0.4228], ["O", 0.244, 0.8785, 0.8146], ["O", 0.6598, 0.0271, 0.5649], ["Ba", 0.2343, 0.7679, 0.9447], ["Sc", 0.8182, 0.2595, 0.4814], ["Ba", 0.2019, 0.4167, 0.4473], ["O", 0.3084, 0.9839, 0.961], ["O", 0.8401, 0.1448, 0.5231], ["O", 0.4058, 0.4179, 0.8815], ["Ba", 0.4423, 0.8814, 0.7678]]}, "definitions": "The barrier for holes is the channel's valence edge less the insulator's, and that for electrons is the insulator's conduction edge less the channel's. By our own rule, the glass's valence edge passes over one filled level for every 20 anions, which in oxides usually puts it 0.2 to 0.7 eV under the highest, and with nitrogen can put it further. Its conduction edge passes over up to as many empty levels that are spread over fewer than ten atoms.", "run_times": ["r²SCAN and HSE06 on the channel's crystal in our DFT code (8 atoms): 46 s on 16 vCPUs (Intel Xeon).", "melt, quench and vibrations of the glass with PET-MAD, 6 runs (99 atoms): 1,649 to 1,700 s each on 4 vCPUs (AMD EPYC).", "r²SCAN relaxation of the glass in our DFT code, 6 runs (99 atoms): 242 to 866 s each on 16 vCPUs (AMD EPYC).", "levels of the glass in our DFT code, once with HSE06 and twice with dielectric-dependent PBE0, 6 runs (99 atoms): 362 to 1,234 s each on 16 vCPUs (AMD EPYC, Intel Xeon).", "melt and quench of the insulator on the channel with PET-MAD, 10 runs (216 atoms): 477 to 1,431 s each on 16 vCPUs (AMD EPYC, Intel Xeon).", "r²SCAN relaxation of the stack in our DFT code, 10 runs (216 atoms): 334 to 877 s each on 16 vCPUs (AMD EPYC, Intel Xeon)."]}